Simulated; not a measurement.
{"formula": "Ag3Pd3IrO8", "space_group": "C2/m", "property": "plasma frequency and Fermi velocity", "method": {"name": "r²SCAN", "program": "The DFT code and BoltzTraP2 26.3.1", "known_error": "In our tests on 28 metals, its plasma frequencies missed the measured ones by 13% in the median and were mostly too high, most of all in the magnets Fe and FeSn, at 1.7 and 2.6 times the measured."}, "notes": ["BoltzTraP2 interpolated the bands from 1977 irreducible k-points. The sums over the Fermi surface are at 300 K, without spin–orbit coupling, averaged over magnetic domains. The plasma frequency is Drude's, unscreened. All electrons are taken to have one mean free path λ, which isn't calculated. Correlations that make electrons heavier are left out.", "These are the figures of the magnetic order that is given, and can change much with that order.", "The remaining notes are on the crystal's structure and ground state.", "Without a U, r²SCAN can turn an insulating oxide or halide with moments into a metal.", "The magnetic orders were compared without spin–orbit coupling, which is strong on Ir, and can change which is lowest.", "r²SCAN can give a metal moments that are too large, or that the real one lacks, and can choose the wrong order."], "caution": "The crystal's structure or ground state is in some doubt; see the notes after the results.", "structure": {"cell": {"a": 12.416, "b": 6.068, "c": 6.153, "beta": 117.35}, "sites": [["Ag", "2a", 0, 0, 0], ["Ag", "4f", 0.25, 0.25, 0.5], ["Pd", "2d", 0, 0.5, 0.5], ["Pd", "4e", 0.25, 0.25, 0], ["Ir", "2c", 0, 0, 0.5], ["O", "4i", 0.1466, 0, 0.8069], ["O", "4i", 0.3251, 0, 0.237], ["O", "8j", 0.0561, 0.2459, 0.3638]], "relaxed_in": "r²SCAN", "starting_structure": "a calculated one from the Alexandria database"}, "values": {"plasma_frequency_eV": 0.8, "rms_fermi_velocity_1e5_m_per_s": 1.25, "resistivity_times_mean_free_path_1e-16_ohm_m2": 102, "lowest_plasma_frequency_eV": 0.64, "highest_plasma_frequency_eV": 0.99, "resistivity_times_mean_free_path_along_best_axis_1e-16_ohm_m2": 68.7, "resistivity_times_mean_free_path_along_worst_axis_1e-16_ohm_m2": 161}, "ground_state": {"method": "r²SCAN", "program": "dft", "energy_above_hull_meV_per_atom": 76, "magnetic_order": "antiferromagnetic"}, "notes_on_the_results": {"notes": ["The plasma frequency is 0.99 eV at 21° from [101], 0.74 along b and 0.64 at 20° from [10−1], with a root mean square of 0.80. On their own k-mesh, these sums have 0.22 states per eV and atom at the Fermi level.", "The resistivity times λ is 68.7 × 10⁻¹⁶ Ω m² at 22° from [101], 115 along b and 161 at 18° from [10−1], with a harmonic mean of 102.", "The remaining notes are on the crystal's structure and ground state.", "In its magnetic order, a distortion strains the crystal by up to 0.2%, which is averaged out in the structure that is given.", "Spin–orbit coupling takes the ground state's largest spin moment from 0.52 to 0.35 μB."]}, "run_times": {"this_property": ["r²SCAN single point with band energies, 18 runs (30 atoms, 216 k-points, spin-polarised): from 2.5 min (bands at 106 k-points) to 7.4 min (bands at 282 k-points) on 16 vCPUs (Intel Xeon), summing to 91 min.", "BoltzTraP2, band interpolation and Boltzmann transport, 4 runs (30 atoms, 12 bands): from 3 s (260 irreducible k-points) to 18 s (1,977 irreducible k-points) on 4 vCPUs (AMD EPYC), summing to 28 s.", "Together these used 24 vCPU-hours."]}}